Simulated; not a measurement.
{"formula": "Sc4NiRh2Zn", "space_group": "R-3m", "property": "Bader charges", "method": {"name": "r²SCAN, with Bader's analysis of the density", "program": "our DFT code", "known_error": "In our tests on over 100 crystals, our DFT code's and VASP's mean charges of an element differed by 0.01 e in the median, and by about 0.3 e at most, in perchlorates, where our DFT code's match a calculation with all the electrons."}, "notes": ["A Bader charge is not an oxidation state: in a salt it's usually smaller, and in an alloy it also counts how the atoms share the space.", "Our own script averages the atoms' charges, and gives any maximum of the density on a bond between two like atoms of a non-metal or metalloid to those atoms.", "Electrons between the atoms, as in an electride, count as an atom's unless the density has a maximum there."], "structure": {"cell": {"a": 4.56, "c": 22.408}, "sites": [["Sc", "6c", 0, 0, 0.1216], ["Sc", "6c", 0, 0, 0.3723], ["Ni", "3a", 0, 0, 0], ["Rh", "6c", 0, 0, 0.25], ["Zn", "3b", 0, 0, 0.5]], "relaxed_in": "r²SCAN", "starting_structure": "a calculated one from the Alexandria database"}, "values": {"mean_charges_e": {"Sc": 1.53, "Ni": -1.29, "Rh": -1.98, "Zn": -0.87}, "mean_basin_volumes_Å3": {"Sc": 10.8, "Ni": 19.7, "Rh": 26.1, "Zn": 19.6}}, "ground_state": {"method": "r²SCAN", "program": "our DFT code", "energy_above_hull_meV_per_atom": 30, "magnetic_order": "none"}, "run_times": {"this_property": ["Our DFT code, r²SCAN single point with Bader charges (8 atoms, 864 k-points): 22 s on 4 vCPUs (AMD EPYC)."]}}